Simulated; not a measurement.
{"material": "Pnma Pd₃B(110) on Ccce AuSn₄(010)", "family": "joints between two conductors", "design": {"substrate": "AuSn4", "film": "Pd3B", "fit": 1}, "method": "One abrupt interface between two stoichiometric slabs in vacuum, at 0 K, with the film strained to the substrate. Indices are on the axes of each space group's standard setting. Each crystal was relaxed beforehand in r²SCAN+rVV10 in VASP. The learned potential PET-MAD ranked its faces and endings, and with D3 chose the arrangement, and but for magnetic metals and some other magnets set the film's thinning and inner displacements and each slab's far face, which DFT holds as they are. r²SCAN+rVV10 in our DFT code (PAW, 480 eV, dipole correction) relaxed up to 6 Å on each side of the interface, and the same atoms of each slab alone, for up to three pairs of endings. The values are those of the pair with the highest work of separation less the cost of its two cuts, which is the potential's less what the bare slabs gain in DFT.", "check_against_measurements": {"summary": "The works were compared with published values for 30 pairs. The 6 pairs of solid elements, whose values rest on estimated surface energies, were 0.27 J/m² off (root mean square), but the 24 of a metal on a carbide, nitride or boride, mostly measured as liquid drops and then raised by 28% (the median by which the solid metals' calculated surface energies exceed their liquids' measured surface tensions), were 1.3 J/m² too high on average, and their differences hardly beat predicting none (1.15 against 1.26 J/m²). The work functions of 41 faces, nearly all of elements, were 0.31 eV off, and 0.11 eV too low on average. Works between other compounds, and the distance, are unchecked. About a fifth of the library was added after this comparison: most of its magnets, ordered alloys and semimetals, every crystal of over 24 atoms, and those with Pr, Nd or a noble gas.", "properties": {"work of separation": {"bar": "missed, with an error in a change of 1.18 J/m², against a bar of 0.45 and 1.44 for predicting no change", "least_change_taken_as_resolved": "1.45 J/m²"}, "contact potential": {"bar": "missed, with an error in a change of 0.41 eV, against a bar of 0.30 and 0.82 for predicting no change", "least_change_taken_as_resolved": "0.45 eV"}}}, "warnings": ["Nothing tests how far the two crystals would react in time, or whether this interface could be grown. Other faces, endings or oxygen contents can give very different values."], "caution": "Some of these results are doubtful; see the notes after them.", "substrate": {"formula": "AuSn4", "space_group": "Ccce", "lattice_lengths_A": [6.533, 11.803, 6.516], "face": "(010)", "cells_in_the_ending": 1, "outer_planes_before_relaxing": "Au, Sn₄ at 1.5 Å (the cut goes through a plane of Au₂, and leaves it partly filled, with Au)", "on_the_relaxed_bare_face": "each element's outermost atom lies at a depth of 0.0 Å for Au and 0.4 Å for Sn", "bare_work_function_eV": 4.35}, "film": {"formula": "Pd3B", "space_group": "Pnma", "lattice_lengths_A": [5.474, 7.608, 4.852], "face": "(110)", "cells_in_the_ending": 1, "outer_planes_before_relaxing": "PdB, Pd₃ at 0.6 Å, Pd at 0.8 Å, PdB at 1.2 Å", "on_the_relaxed_bare_face": "each element's outermost atom lies at a depth of 0.0 Å for Pd and 0.3 Å for B", "note": "The lattice lengths are the unstrained crystal's, and the bare levels the strained film's.", "bare_work_function_eV": 5.01}, "fit": "2 cells of Pd₃B(110) on 2 of AuSn₄(010), with [001] along [101], in 85.1 Å² and 136 atoms; the film is strained by −1.6% and −4.9% in the plane and +4.2% along its normal", "values": {"work_of_separation_J_per_m2": 2.21, "shortest_distance_across_A": 2.31, "contact_potential_eV": 0.66}, "standard_errors": {}, "definitions": {"work_of_separation_J_per_m2": "The energy to part the interface into two relaxed slabs, with the film still strained.", "shortest_distance_across_A": "The shortest distance between an atom of the substrate and one of the film.", "contact_potential_eV": "The film's work function less the substrate's, on the bare faces that join."}, "search": ["the learned potential PET-MAD, with D3's dispersion, relaxed 48 placings of 3 pairs of endings, and has a work of separation of 2.38 J/m² for this one", "AuSn₄ ends, before relaxing and in one cell of its face, in Au, Sn₄ at 1.5 Å (the cut goes through a plane of Au₂, and leaves it partly filled, with Au)", "Pd₃B ends, before relaxing and in one cell of its face, in PdB, Pd₃ at 0.6 Å, Pd at 0.8 Å, PdB at 1.2 Å"], "other_endings": ["in the same DFT with Pd₃B ending in Pd, PdB at 1.0 Å, Pd₃ at 1.5 Å, Pd at 1.8 Å, which ranks 0.14 J/m² behind: contact potential +0.40 eV and work of separation 2.24 J/m², with a bare work function of 4.74 eV for Pd₃B and B–Au nearest across (its joined cell's furthest atom, of Sn, moved 1.95 Å; less sure, for a rearranged joined cell and a slab that may have changed form)", "in the same DFT with Pd₃B ending in B, Pd₃ at 0.4 Å, Pd at 0.7 Å, PdB at 1.1 Å, which ranks 0.24 J/m² behind: contact potential +0.72 eV and work of separation 2.13 J/m², with a bare work function of 5.07 eV for Pd₃B and B–Au nearest across (its joined cell's furthest atom, of Au, moved 2.82 Å; less sure, for a rearranged joined cell and a slab that may have changed form)"], "bonding": "shortest distance across 2.31 Å (B–Au, the film's atom first); contacts within 1.17 times their covalent radii and 0.7 Å of both atoms' shortest: B–Au 1.2 per nm² at 2.31 Å, B–Sn 1.2 per nm² at 2.54 Å, Pd–Sn 31.7 per nm² at 2.68–3.22 Å, Pd–Au 4.7 per nm² at 2.82–3.04 Å", "structure": {"cell_A": [[6.516, 6.533, 0.0], [-6.516, 6.533, 0.0], [0.0, 0.0, 38.4]], "symbols": "Au Sn Sn Sn Sn Sn Sn Sn Sn Au Au Sn Sn Sn Sn Sn Sn Sn Sn Au Au Sn Sn Sn Sn Sn Sn Sn Sn Au Au Sn Sn Sn Sn Sn Sn Sn Sn Au Pd B Pd Pd Pd Pd B Pd Pd B Pd Pd Pd Pd B Pd Pd B Pd Pd Pd Pd B Pd Pd B Pd Pd Pd Pd B Pd Pd B Pd Pd Pd Pd B Pd Pd B Pd Pd Pd Pd B Pd Pd B Pd Pd Pd Pd B Pd Pd B Pd Pd Pd Pd B Pd Pd B Pd Pd Pd Pd B Pd Pd B Pd Pd Pd Pd B Pd Pd B Pd Pd Pd Pd B Pd Pd B Pd Pd Pd Pd B Pd", "substrate_atoms": 40, "positions_from_the_learned_potential_A": [[-0.0, 13.06, 7.16], [-1.82, 11.2, 7.61], [1.81, 1.85, 7.6], [-1.86, 8.36, 7.55], [1.85, 4.7, 7.54], [5.44, 5.46, 10.41], [1.08, 1.08, 10.41], [-2.18, 8.73, 10.44], [2.18, 4.35, 10.44], [-0.0, 3.27, 11.96], [-3.26, 6.53, 11.96], [-1.57, 8.11, 13.68], [1.36, 5.08, 13.72], [5.03, 5.16, 13.75], [1.34, 1.41, 13.7], [0.86, 6.41, 16.56], [3.14, 3.29, 15.32], [0.58, 10.22, 16.54], [-2.12, 5.28, 16.81], [-1.32, 8.19, 16.54], [-0.0, 6.52, 7.16], [-1.82, 4.67, 7.61], [1.81, 8.38, 7.6], [4.66, 8.36, 7.55], [-4.66, 4.7, 7.54], [-1.07, 5.46, 10.41], [1.08, 7.62, 10.41], [-2.18, 2.19, 10.44], [-4.34, 4.35, 10.44], [-0.0, 9.8, 11.96], [3.26, 6.53, 11.96], [-1.94, 1.95, 13.66], [1.59, 11.37, 13.81], [-1.73, 4.97, 13.79], [1.55, 8.15, 13.77], [-4.66, 6.89, 16.7], [3.3, 8.83, 16.64], [0.24, 3.11, 17.06], [3.71, 5.57, 17.26], [5.64, 7.21, 15.8], [0.34, 2.58, 31.24], [-1.55, 2.99, 30.86], [-4.8, 6.76, 30.67], [1.2, 10.58, 30.52], [-2.69, 4.69, 30.57], [3.24, 8.47, 30.46], [-0.48, 11.61, 30.01], [5.6, 7.11, 29.94], [-1.12, 3.18, 28.85], [-1.59, 5.24, 28.82], [1.23, 1.86, 28.37], [0.65, 12.16, 28.23], [-3.3, 6.31, 28.25], [2.72, 10.15, 28.1], [-0.45, 0.81, 27.75], [4.04, 7.8, 27.55], [-1.77, 4.76, 26.61], [-3.8, 5.21, 26.46], [-0.44, 2.37, 26.07], [5.58, 6.23, 25.93], [-4.89, 6.92, 25.95], [1.05, 10.69, 25.79], [3.85, 7.32, 25.4], [3.41, 9.38, 25.26], [-3.33, 5.4, 24.3], [-3.76, 7.46, 24.16], [-0.96, 4.08, 23.77], [4.96, 7.83, 23.62], [1.02, 2.0, 23.66], [0.54, 12.39, 23.49], [-2.6, 3.01, 23.04], [1.87, 9.98, 22.95], [-3.95, 7.0, 22.02], [0.54, 0.88, 21.82], [-2.67, 4.62, 21.46], [3.34, 8.48, 21.14], [-0.61, 2.58, 21.37], [5.35, 6.36, 21.19], [1.6, 9.58, 20.79], [1.18, 11.65, 20.75], [0.99, 1.19, 19.61], [0.57, 3.3, 19.8], [-3.12, 6.46, 19.15], [2.72, 10.26, 18.88], [-1.18, 4.23, 19.08], [4.91, 8.07, 18.69], [-4.89, 5.49, 18.84], [-0.25, 12.24, 18.08], [3.59, 5.85, 31.24], [1.71, 6.25, 30.86], [-1.54, 10.03, 30.67], [-2.06, 7.32, 30.52], [0.56, 7.96, 30.57], [-0.01, 5.21, 30.46], [-3.74, 8.34, 30.01], [2.34, 3.85, 29.94], [2.14, 6.44, 28.85], [1.67, 8.51, 28.82], [4.49, 5.13, 28.37], [-2.61, 8.9, 28.23], [-0.04, 9.58, 28.25], [-0.54, 6.89, 28.1], [2.8, 4.08, 27.75], [0.79, 4.53, 27.55], [1.49, 8.02, 26.61], [-0.54, 8.47, 26.46], [2.82, 5.64, 26.07], [2.32, 2.97, 25.93], [-1.63, 10.19, 25.95], [-2.21, 7.43, 25.79], [0.59, 4.05, 25.4], [0.15, 6.11, 25.26], [-0.07, 8.67, 24.3], [-0.5, 10.72, 24.16], [2.3, 7.35, 23.77], [1.71, 4.57, 23.63], [4.28, 5.27, 23.65], [-2.72, 9.13, 23.5], [0.64, 6.3, 23.1], [-1.4, 6.74, 22.96], [-0.69, 10.24, 22.02], [3.8, 4.19, 21.84], [0.62, 7.85, 21.42], [0.1, 5.17, 21.29], [2.65, 5.88, 21.33], [2.11, 3.11, 21.23], [-1.58, 6.3, 20.81], [-2.05, 8.38, 20.73], [4.24, 4.38, 19.62], [3.81, 6.67, 19.8], [0.09, 9.62, 19.14], [-0.48, 6.91, 18.94], [2.18, 7.53, 18.77], [1.54, 4.85, 18.83], [-1.75, 8.67, 18.73], [-3.63, 9.07, 17.93]], "relaxed_positions_A": [[-0.0, 13.06, 7.16], [-1.82, 11.2, 7.61], [1.81, 1.85, 7.6], [-1.86, 8.36, 7.55], [1.85, 4.7, 7.54], [5.44, 5.46, 10.41], [1.08, 1.08, 10.41], [-2.18, 8.73, 10.44], [2.18, 4.35, 10.44], [0.0, 3.27, 11.96], [-3.26, 6.53, 11.96], [-1.51, 8.06, 13.64], [1.35, 5.12, 13.72], [5.07, 5.2, 13.76], [1.36, 1.37, 13.66], [0.93, 6.46, 16.64], [3.16, 3.25, 15.21], [0.57, 10.29, 16.62], [-2.24, 5.32, 16.84], [-1.3, 8.19, 16.54], [-0.0, 6.52, 7.16], [-1.82, 4.67, 7.61], [1.81, 8.38, 7.6], [4.66, 8.36, 7.55], [-4.66, 4.7, 7.54], [-1.07, 5.46, 10.41], [1.08, 7.62, 10.41], [-2.18, 2.19, 10.44], [-4.34, 4.35, 10.44], [0.0, 9.8, 11.96], [3.26, 6.53, 11.96], [-1.9, 1.91, 13.66], [1.64, 11.32, 13.81], [-1.71, 4.96, 13.81], [1.58, 8.19, 13.78], [-4.77, 6.93, 16.73], [3.22, 8.74, 16.78], [0.23, 3.23, 17.07], [3.72, 5.38, 17.23], [5.51, 7.35, 15.99], [0.35, 2.6, 31.31], [-1.53, 3.01, 30.94], [-4.78, 6.79, 30.74], [1.22, 10.61, 30.59], [-2.68, 4.72, 30.65], [3.26, 8.5, 30.54], [-0.46, 11.63, 30.09], [5.62, 7.13, 30.02], [-1.1, 3.2, 28.92], [-1.57, 5.26, 28.9], [1.25, 1.89, 28.44], [0.66, 12.19, 28.3], [-3.28, 6.33, 28.33], [2.73, 10.18, 28.18], [-0.44, 0.83, 27.83], [4.06, 7.82, 27.62], [-1.75, 4.78, 26.68], [-3.78, 5.23, 26.54], [-0.42, 2.4, 26.14], [5.6, 6.26, 26.01], [-4.87, 6.95, 26.02], [1.06, 10.72, 25.87], [3.86, 7.34, 25.48], [3.43, 9.4, 25.34], [-3.31, 5.42, 24.37], [-3.74, 7.48, 24.24], [-0.94, 4.1, 23.84], [4.99, 7.87, 23.69], [1.04, 2.04, 23.71], [0.56, 12.42, 23.56], [-2.6, 3.06, 23.13], [1.87, 10.02, 23.02], [-3.94, 7.04, 22.08], [0.54, 0.91, 21.92], [-2.67, 4.66, 21.51], [3.35, 8.51, 21.27], [-0.59, 2.61, 21.42], [5.37, 6.39, 21.25], [1.63, 9.6, 20.84], [1.2, 11.68, 20.79], [1.0, 1.2, 19.68], [0.55, 3.27, 19.8], [-3.11, 6.53, 19.18], [2.7, 10.3, 18.93], [-1.18, 4.29, 19.14], [4.9, 8.14, 18.86], [-4.89, 5.57, 18.87], [-0.31, 12.27, 18.2], [3.61, 5.87, 31.31], [1.73, 6.27, 30.94], [-1.52, 10.05, 30.74], [-2.04, 7.34, 30.59], [0.58, 7.98, 30.65], [0.0, 5.23, 30.54], [-3.72, 8.37, 30.09], [2.36, 3.87, 30.02], [2.16, 6.47, 28.92], [1.68, 8.53, 28.9], [4.5, 5.15, 28.44], [-2.59, 8.92, 28.3], [-0.02, 9.6, 28.33], [-0.52, 6.91, 28.18], [2.82, 4.1, 27.83], [0.81, 4.55, 27.62], [1.51, 8.05, 26.68], [-0.52, 8.5, 26.54], [2.83, 5.66, 26.14], [2.34, 2.99, 26.01], [-1.61, 10.21, 26.02], [-2.19, 7.45, 25.87], [0.61, 4.08, 25.48], [0.17, 6.13, 25.34], [-0.05, 8.69, 24.37], [-0.48, 10.74, 24.24], [2.31, 7.37, 23.84], [1.74, 4.6, 23.7], [4.31, 5.31, 23.71], [-2.7, 9.16, 23.57], [0.64, 6.33, 23.18], [-1.4, 6.76, 23.03], [-0.68, 10.28, 22.09], [3.79, 4.19, 21.94], [0.61, 7.89, 21.51], [0.11, 5.2, 21.39], [2.67, 5.91, 21.42], [2.11, 3.14, 21.27], [-1.57, 6.34, 20.86], [-2.03, 8.41, 20.78], [4.23, 4.4, 19.7], [3.84, 6.6, 19.8], [0.07, 9.64, 19.22], [-0.47, 6.94, 18.99], [2.17, 7.54, 18.96], [1.56, 4.86, 18.93], [-1.76, 8.65, 18.75], [-3.62, 9.09, 17.89]], "largest_force_eV_per_A": 0.047}, "notes_on_the_results": {"warnings": ["The joined cell has rearranged, moving an atom of Au in AuSn₄ by 3.8 Å, and another search could end elsewhere.", "In the joined cell, through much of the slab of AuSn₄, some distances between neighbours have changed by about 0.7 Å beyond any strain, so it may no longer have the structure that is named."]}, "run_times": ["structure search with the learned potential PET-MAD and D3 (136 atoms): 295 s on 16 vCPUs (Intel Xeon).", "r²SCAN+rVV10 relaxation of a slab in our DFT code, 7 runs (40 to 136 atoms): 35 to 1,104 s each on 16 vCPUs (AMD EPYC, Intel Xeon).", "r²SCAN+rVV10 single point of a slab in our DFT code, 7 runs (40 to 136 atoms): 85 to 583 s each on 16 vCPUs (AMD EPYC, Intel Xeon)."]}